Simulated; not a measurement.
{"formula": "NbO", "space_group": "Pm-3m", "property": "core-level binding energy in X-ray photoemission", "of": {"line": "Nb 3d5/2"}, "method": {"name": "HSE06 without the valence electrons' spin–orbit coupling, with a core electron lifted to the Fermi level on one atom in a supercell of 48 atoms, and the valence electrons relaxed (ΔSCF)", "program": "dft", "known_error": "In our tests without moments, this calculation in HSE06 put 15 measured lines of elements past Ti too low by 0.4 to 2.8 eV, so only differences between one element's crystals should be set against measurements."}, "notes": ["The energies are the calculation's own, with no measured line to set their scale. In the supercell, the DFT code's search for a lower state of the electrons was off. Satellites, vibrations and surfaces are left out."], "structure": {"cell": {"a": 4.217}, "sites": [["Nb", "3c", 0, 0.5, 0.5], ["O", "3d", 0.5, 0, 0]], "relaxed_in": "r²SCAN", "starting_structure": "a measured one from the Crystallography Open Database"}, "values": {"binding_energy_from_the_fermi_level_eV": 202.48, "counted_from": "the Fermi level"}, "ground_state": {"method": "r²SCAN", "program": "dft", "energy_above_hull_meV_per_atom": 0, "magnetic_order": "none"}, "notes_on_the_results": {"notes": ["The same calculation in plain r²SCAN gives 204.04 eV. Part of that difference is the core's own, and alike in all of the element's crystals."]}, "run_times": {"this_property": ["HSE06 single point (6 atoms, 432 k-points): 16 s on 16 vCPUs (AMD EPYC).", "HSE06 ΔSCF core-level binding energy from a ground state and a spin-polarised core-hole run (48 atoms, 54 k-points): 17 min on 32 vCPUs (AMD EPYC).", "r²SCAN single point (6 atoms, 432 k-points): 4 s on 4 vCPUs (AMD EPYC).", "r²SCAN ΔSCF core-level binding energy from a ground state and a spin-polarised core-hole run (48 atoms, 54 k-points): 52 s on 16 vCPUs (AMD EPYC).", "Together these used 9.4 vCPU-hours."]}}